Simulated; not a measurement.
{"formula": "NaCrVO5", "space_group": "C2/c", "property": "altermagnetism and spin splitting", "method": {"name": "r²SCAN+U (U = 1 eV on Cr and 1 eV on V)", "program": "dft", "known_error": "Its classing of a given order agreed with a second analysis for all 137 antiferromagnets in our tests, so it is as sure as the calculated order and structure."}, "notes": ["These values belong to the calculated collinear order, which may well not be the real one, and another order would have others.", "The remaining notes are on the crystal's structure and ground state.", "r²SCAN+U can choose the wrong magnetic order, or give one to a crystal that really has none."], "structure": {"cell": {"a": 6.715, "b": 8.782, "c": 6.964, "beta": 113.37}, "sites": [["Na", "4e", 0, 0.3228, 0.25], ["Cr", "4a", 0, 0, 0], ["V", "4e", 0, 0.6794, 0.25], ["O", "4e", 0, 0.0513, 0.25], ["O", "8f", 0.0969, 0.2075, 0.6058], ["O", "8f", 0.198, 0.4382, 0.9115]], "relaxed_in": "r²SCAN+U (U = 1 eV on Cr and 1 eV on V)", "starting_structure": "a calculated one from the Alexandria database"}, "values": {"is_altermagnet": false, "largest_spin_moment_within_a_sphere_μB": 1.76, "best_other_order_less_best_altermagnet_meV_per_magnetic_atom": -216}, "ground_state": {"method": "r²SCAN+U", "program": "dft", "energy_above_hull_meV_per_atom": 36, "magnetic_order": "antiferromagnetic"}, "notes_on_the_results": {"notes": ["In the calculated order, spins are parallel out to 3.48 Å, and opposed in half of the Cr–Cr pairs at 5.53 Å and in half at 5.78 Å. The real crystal's pattern can be another.", "It isn't an altermagnet, since a translation takes one spin's atoms to the other's, which makes the two spins' bands the same at every k-point. Of the orders that were searched, the best altermagnet lies 216 meV per Cr higher. That compares the best order of each sort on the structure and k-points of the search's rougher runs, and so leaves out what each gains by relaxing.", "The remaining notes are on the crystal's structure and ground state.", "In our tests on oxides of tetravalent or pentavalent Cr, so narrow a gap in r²SCAN with a U was typically a quarter of HSE06's. So it may be several times too narrow, though the only one that we could set against measurement was too wide."]}}